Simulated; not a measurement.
{"formula": "RbTaB2O6", "space_group": "Pmn2_1", "property": "electric field gradients and quadrupole couplings", "method": {"name": "r²SCAN", "program": "dft", "known_error": "In our tests on 74 crystals, 83 quadrupole couplings of various elements lay typically 10% from the measured ones, and within 25% four times in five, though small ones can be far off."}, "notes": ["The gradients are for atoms at rest. Vzz is the tensor's principal value of largest size. A coupling is the size of eQVzz/h, for the isotope's tabulated quadrupole moment Q (Stone, IAEA, INDC(NDS)-0833, 2021). A site's number counts its element's sites in the structure's order.", "Spin–orbit coupling is left out, which can move the gradients at and beside Ta. In our tests it moved some heavy elements' by next to nothing, and Bi's in Bi₂Se₃ by over half.", "The remaining notes are on the crystal's structure and ground state.", "In a wide-gap oxide of Ti, V, Nb, Ta, Mo or W, the gap in r²SCAN is typically 0 to 15% below the measured edge of absorption, by our tests."], "values": {"sites": {"Rb": {"Vzz_1e21_V_per_m2": 2.19, "asymmetry": 0.42, "isotope": "87Rb", "quadrupole_coupling_size_MHz": 7.08, "highest_NQR_line_MHz": 3.65}, "Ta": {"Vzz_1e21_V_per_m2": -17.4, "asymmetry": 0.26, "isotope": "181Ta", "quadrupole_coupling_size_MHz": 1331, "highest_NQR_line_MHz": 283}, "B": {"Vzz_1e21_V_per_m2": 2.57, "asymmetry": 0.24, "Vzz_axis": "at 88° to its shortest bond (to O)", "isotope": "11B", "quadrupole_coupling_size_MHz": 2.53, "highest_NQR_line_MHz": 1.28}, "O1": {"Vzz_1e21_V_per_m2": 7.97, "asymmetry": 0.57, "isotope": "17O", "quadrupole_coupling_size_MHz": 4.94, "highest_NQR_line_MHz": 1.4}, "O2": {"Vzz_1e21_V_per_m2": -0.23, "asymmetry": 0.63, "isotope": "17O", "quadrupole_coupling_size_MHz": 0.144, "highest_NQR_line_MHz": 0.04}, "O3": {"Vzz_1e21_V_per_m2": 5.79, "asymmetry": 0.72, "isotope": "17O", "quadrupole_coupling_size_MHz": 3.58, "highest_NQR_line_MHz": 0.992}, "O4": {"Vzz_1e21_V_per_m2": 6.48, "asymmetry": 0.72, "isotope": "17O", "quadrupole_coupling_size_MHz": 4.01, "highest_NQR_line_MHz": 1.11}}}, "structure": {"cell": {"a": 7.492, "b": 3.905, "c": 9.556}, "sites": [["Rb", "2a", 0, 0.0475, 0], ["Ta", "2a", 0, 0.3527, 0.3947], ["B", "4b", 0.1652, 0.5158, 0.682], ["O", "2a", 0, 0.545, 0.7492], ["O", "2a", 0, 0.8788, 0.3956], ["O", "4b", 0.1813, 0.3945, 0.55], ["O", "4b", 0.1906, 0.3779, 0.2553]], "relaxed_in": "r²SCAN", "starting_structure": "a calculated one from the Materials Project"}, "ground_state": {"method": "r²SCAN", "program": "dft", "energy_above_hull_meV_per_atom": 0, "magnetic_order": "none"}, "notes_on_the_results": {"notes": ["By Löwdin's projections, B's p orbital along the axis of Vzz holds 0.52 electrons, and the two across it 0.62 each on average. These counts move charge from anions to cations, so they compare only between sites with like neighbours, and to about 0.03 electron. In our tests an imbalance of under 0.2 electron followed the gradient poorly."]}, "run_times": {"this_property": ["r²SCAN single point with electric field gradients (20 atoms, 144 k-points): 27 s on 4 vCPUs (AMD EPYC).", "r²SCAN single point (20 atoms, 144 k-points): 65 s on 4 vCPUs (Intel Xeon).", "Together these used 6.1 vCPU-minutes."]}}